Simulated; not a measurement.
{"formula": "MgNiGe", "space_group": "Pnma", "property": "thermal expansion", "method": {"name": "the quasi-harmonic approximation to first order (Grüneisen's relation), by finite displacements in r²SCAN", "program": "The DFT code for the forces and stresses, with our own scripts for the phonons and their sums", "known_error": "In our test of r²SCAN on 24 metals, mostly elements, the mean coefficient near 300 K was typically 10% from the measured one, and nine in ten were within 27%, while along an axis r²SCAN and PBEsol differed by up to 7 × 10⁻⁶/K in seven metals, and by 17 in a layered one."}, "notes": ["The phonons are frozen waves at 2 special wavevectors, in supercells of up to 24 atoms, with the crystal pulled and pushed by up to 0.8%.", "The modes and the stiffness are kept as at 0 K, so above 300 K a real crystal's coefficient usually rises further than these do.", "The full quasi-harmonic approximation, which lets the crystal soften as it swells, is no surer than the first order. Here the full approximation takes each frequency as a straight line in the strain. In our test on seven cubic crystals, a fifth to a third of its rise over the first-order value came from that simplification.", "In our test, a finer set of wavevectors typically moved the Grüneisen parameter of a group of modes by under 0.1, but by up to 0.4, and its mean frequency by up to 6%.", "The listed modes are at the volume of 0 K, and their Grüneisen parameters are for pressure from all sides. A single mode's is less sure than a group's, above all at a low frequency.", "In a metal the axes are much less sure than their mean.", "Left out are defects, melting and other changes of phase, and any anharmonicity beyond the modes' shift with strain.", "A mean coefficient is over the directions, and at one temperature unless a range is named. The bulk moduli are Reuss's bound. Those at 0 and 300 K are the static lattice's at those temperatures' volumes, so they have only the softening that comes from swelling. The modes are grouped by frequency, and their Grüneisen parameters are weighted by heat capacity. Those, the thermal pressures and any compliances are at the volume of 0 K with zero-point motion, and the mean coefficient is the thermal pressure over three times the modulus there.", "Wavevectors q are in the reciprocal axes of the conventional cell."], "caution": "Some of these results are doubtful; see the notes after them.", "values": {"mean_linear_expansion_at_300_K_1e-6_per_K": 14.2, "expansion_by_axis_at_300_K_1e-6_per_K": {"a": 15.0, "b": 14.2, "c": 13.2}, "thermal_pressure_by_axis_at_300_K_MPa_per_K": {"a": 4.0, "b": 4.6, "c": 4.7}, "compliances_at_0_K_per_TPa": {"S11": 7.21, "S22": 6.08, "S33": 8.11, "S12": -0.13, "S13": -2.88, "S23": -2.83}, "mean_linear_expansion_by_temperature_1e-6_per_K": {"100 K": 8.4, "200 K": 12.9, "300 K": 14.2, "400 K": 14.7, "500 K": 14.9, "700 K": 15.2, "1000 K": 15.4, "1300 K": null}, "mean_linear_expansion_from_300_to_1000_K_1e-6_per_K": 15.0, "fully_quasi_harmonic_expansion_at_300_K_1e-6_per_K": 15.2, "electrons_part_of_expansion_1e-6_per_K": 0.1, "mean_gruneisen_parameter_at_300_K": 1.69, "mean_frequency_by_third_of_the_modes_cm-1": {"lowest": 108, "middle": 191, "highest": 256}, "gruneisen_parameter_by_third_of_the_modes": {"lowest": 1.3, "middle": 2.0, "highest": 1.8}, "part_of_mean_expansion_by_third_of_the_modes_1e-6_per_K": {"lowest": 3.8, "middle": 5.4, "highest": 4.8}, "thermal_pressure_at_300_K_MPa_per_K": 4.4, "zero_point_swelling_percent_of_volume": 0.63, "volume_at_300_K_Å3_per_atom": 15.17, "density_at_300_K_g_per_cm3": 5.68, "static_bulk_modulus_GPa": 106, "bulk_modulus_at_0_K_GPa": 103, "bulk_modulus_at_300_K_GPa": 100, "heat_capacity_at_constant_pressure_at_300_K_J_per_K_mol_atoms": 24.0, "specific_heat_at_300_K_J_per_g_K": 0.463, "electrons_part_of_heat_capacity_J_per_K_mol_atoms": 0.3, "calculated_wavevectors": [{"at": "q = (1/2, 0, 0)", "percent_of_zone": 50.0, "modes_as_cm-1_and_gruneisen_parameter": [[58, 2.1], [58, 2.1], [62, 0.7], [62, 0.7], [94, 1.2], [94, 1.2], [106, 1.1], [106, 1.1], [112, 1.7], [112, 1.7], [152, 1.7], [152, 1.7], [169, 2.2], [169, 2.2], [178, 1.92], [178, 1.92], [191, 2.1], [191, 2.1], [203, 2.3], [203, 2.3], [207, 1.82], [207, 1.82], [208, 1.88], [208, 1.88], [228, 2.09], [228, 2.09], [239, 1.76], [239, 1.76], [257, 1.73], [257, 1.73], [262, 1.73], [262, 1.73], [269, 1.79], [269, 1.79], [274, 1.67], [274, 1.67]]}, {"at": "q = (1/2, 1/2, 0)", "percent_of_zone": 50.0, "modes_as_cm-1_and_gruneisen_parameter": [[88, 0.9], [88, 0.9], [88, 0.9], [88, 0.9], [112, 0.9], [112, 0.9], [112, 0.9], [112, 0.9], [154, 2.0], [154, 2.0], [154, 2.0], [154, 2.0], [178, 1.64], [178, 1.64], [178, 1.64], [178, 1.64], [187, 1.99], [187, 1.99], [187, 1.99], [187, 1.99], [203, 2.03], [203, 2.03], [203, 2.03], [203, 2.03], [222, 2.11], [222, 2.11], [222, 2.11], [222, 2.11], [263, 1.71], [263, 1.71], [263, 1.71], [263, 1.71], [284, 1.73], [284, 1.73], [284, 1.73], [284, 1.73]]}]}, "measured": ["Measured: volume 15.25 Å³/atom (293 K, diffraction)."], "structure": {"cell": {"a": 6.45, "b": 4.044, "c": 6.878}, "sites": [["Mg", "4c", 0.0036, 0.25, 0.1886], ["Ni", "4c", 0.3464, 0.25, 0.9444], ["Ge", "4c", 0.2094, 0.25, 0.6175]], "relaxed_in": "r²SCAN", "starting_structure": "a measured one from the Crystallography Open Database"}, "ground_state": {"method": "r²SCAN", "program": "dft", "energy_above_hull_meV_per_atom": 0, "magnetic_order": "none"}, "notes_on_the_results": {"notes": ["The wavevectors were chosen by the learned potentials PET-OMAD and PET-MAD, which give 15.1 and 15.4 × 10⁻⁶/K for the mean coefficient at 300 K, on structures that the potentials relaxed and DFT didn't. To judge by them, this set may miss the mean coefficient by 0.8 × 10⁻⁶/K, and an axis by 2.8.", "By 1300 K its length along an axis has changed by over 1.7%, beyond which this first-order theory isn't trusted. At face value, and if the crystal stays solid, its mean coefficient is 15.5 × 10⁻⁶/K at 1300 K, which isn't counted as a result.", "No mode at these wavevectors has a negative Grüneisen parameter.", "In DFT the crystal has no imaginary mode at the wavevectors that were calculated for these numbers, near the volume that zero-point motion gives it. The electrons are smeared by 0.25 eV, which can hide an instability that comes from states near the Fermi level. The crystal is stable throughout the zone in the learned potentials PET-OMAD, PET-MAD and PET-OMat, on structures that the potentials relaxed and DFT didn't.", "A separate calculation of its harmonic spectrum, by frozen waves, found no imaginary mode at its own wavevectors."]}, "run_times": {"this_property": ["The learned potential PET-OMAD, relaxation, and quasi-harmonic phonons in supercells (12-atom unit cell): 2.6 min on 4 vCPUs (AMD EPYC).", "The learned potential PET-MAD, relaxation, and quasi-harmonic phonons in supercells (12-atom unit cell): 3.3 min on 4 vCPUs (AMD EPYC).", "The learned potential PET-OMat, relaxation, and quasi-harmonic phonons in supercells (12-atom unit cell): 2.6 min on 4 vCPUs (AMD EPYC).", "r²SCAN single point, 28 runs (12 atoms, 320 k-points): from 45 s to 72 s (528 eV cutoff) on 4 vCPUs (Intel Xeon), summing to 26 min.", "r²SCAN single point, 66 runs (24 atoms): from 15 s (80 k-points) to 91 s (96 k-points) on 16 vCPUs, summing to 36 min.", "Together these used 12 vCPU-hours."]}}